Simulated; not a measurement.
{"formula": "Ta2Co3Ga", "space_group": "P6_3/mmc", "property": "magnetic ground state among collinear orders", "method": {"name": "r²SCAN", "program": "dft", "known_error": "On metals of V to Ni other than oxides and halides in our tests, it told rightly whether a magnet has a net moment or is an antiferromagnet in 82 of 96, made strong magnets' net moments 14% too large on average, and gave moments to 13 of 22 that have no magnetic order. Its competing phases and elements may have used any of our builds. Put on one zero, their energies agreed within 0.13 meV per atom in nine of ten, but about one magnetic run in fifty ended in another state."}, "notes": ["The moments are spins alone, and a site's is that within a sphere whose radius is about 0.4 of its atom's shortest bond.", "The values with spin–orbit coupling rest on a further run, with no atom moved and the spins started along c. All the others leave it out.", "The polarisation is averaged over about 0.1 eV.", "Moments that are too large can reverse the polarisation's sign, as they do in iron.", "r²SCAN puts the magnetic metals Cr, Fe and Co too low in energy beside many of their compounds, so one that has been made can seem unstable, most of all where that element is among its competing phases.", "In our tests r²SCAN made most magnetic metals' net moments too large, a few by over half. A weak moment can be several times too large, and even a large one may not be real."], "caution": "Some of these results are doubtful; see the notes after them.", "values": {"magnetic_order": "ferromagnetic", "kind_of_order_is_decided_in_this_method": true, "net_moment_μB_per_formula_unit": 6.24, "magnetisation_T": 0.89, "site_moments_μB": {"Ta": 0.34, "Co": 1.87, "Ga": -0.03}, "spin_polarisation_at_fermi_level_percent": 11, "with_spin_orbit": {"sizes_of_spin_moments_μB": {"Ta": 0.35, "Co": 1.89}, "net_spin_moment_μB_per_formula_unit": 6.35}, "without_it_on_the_same_k_points": {"sizes_of_spin_moments_μB": {"Ta": 0.35, "Co": 1.89}, "net_spin_moment_μB_per_formula_unit": 6.35}, "list_of_orders": [{"order": "parallel spins", "energy_meV_per_magnetic_atom": 0}, {"order": "spins opposed in none of the Co–Co pairs at 2.32 Å, none at 2.50 Å and half at 4.29 Å", "energy_meV_per_magnetic_atom": 23}, {"order": "spins opposed in none of the Co–Co pairs at 2.32 Å, none at 2.50 Å and all at 4.29 Å", "energy_meV_per_magnetic_atom": 49}, {"order": "spins opposed in 2/3 of the Co–Co pairs at 2.32 Å, none at 2.50 Å and none at 4.29 Å", "energy_meV_per_magnetic_atom": 73}]}, "structure": {"cell": {"a": 4.825, "c": 8.082}, "sites": [["Ta", "4f", "1/3", "2/3", 0.0695], ["Co", "6h", 0.827, 0.654, 0.25], ["Ga", "2a", 0, 0, 0]], "relaxed_in": "r²SCAN", "starting_structure": "a calculated one from the Materials Project"}, "ground_state": {"method": "r²SCAN", "program": "dft", "energy_above_hull_meV_per_atom": 103}, "notes_on_the_results": {"notes": ["By their coarse meshes of k-points, the list's energies can be several meV off.", "This is the lowest state found from 12 collinear starts. The list's distances and energies, per Co, are from rougher runs with fewer k-points, on the structure relaxed from parallel spins. The list leaves out further states, from +81 up."]}}